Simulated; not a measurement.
{"formula": "AgCuIn2Te4", "space_group": "I-42m", "property": "orbital make-up of the electronic states", "method": {"name": "r²SCAN+rVV10, with Löwdin's projections of the states", "program": "our DFT code", "known_error": "In our tests on 61 crystals, our DFT code and VASP agreed within 0.05 eV on a centre and 1 point on a share nine times in ten, but another choice of orbitals often changes a share by 10 to 60% of itself, and typically moves a centre by 0.1 eV, or by 0.3 for an early metal's d and 0.7 for a metal's p."}, "notes": ["Our DFT code projects the states on free atoms' orbitals, made orthogonal by Löwdin's method, and our own script averages over energy, so counts and shares are approximate.", "A shell's centre is the mean energy of the middle 80% of its filled states, over all its element's atoms, and its marks are the means around their 10% and 90% points. Its count includes its share of the bonds, so a formally empty shell has one too.", "Energies are from the valence-band top, and states are counted down to −12 eV, or −17 for In 5s, In 5p, Te 5s and Te 5p. A shell may have gaps between its marks, so its centre is a mean and needn't be a level. Weight in a distant band can pull a mark far out, and the centre too.", "The shares of the highest filled and the lowest empty state are means over any states that are degenerate with them. Those within 0.3 eV can differ, since a flatter band nearby can outweigh that state.", "The rest of the states lies in shells that aren't named, such as most elements' outer s, or in no orbital, as between the atoms. Most metals' empty p shells aren't projected on, so their neighbours' counts and shares take in part of that weight.", "These states are calculated without spin–orbit coupling, which would split In 5p and Te 5p, and could mix or swap the make-up of the band edges.", "The remaining notes are on the crystal's structure and ground state.", "The ground state's two gaps alone don't show whether spin–orbit coupling has inverted the bands.", "r²SCAN+rVV10 puts Cu's and Ag's filled d levels too high, so such a compound's gap is typically 0.6 to 1.1 eV too narrow, and can close.", "With spin–orbit coupling a gap in r²SCAN+rVV10 is usually too narrow, unless the bands are inverted, so it needn't be nearer the real one than the gap without."], "caution": "Some of these results are doubtful; see the notes after them.", "values": {"filled_shells": {"Ag 4d": {"electrons_per_atom": 9.9, "centre_eV": -4.11, "lower_mark_eV": -4.7, "upper_mark_eV": -2.4}, "Cu 3d": {"electrons_per_atom": 9.8, "centre_eV": -2.17, "lower_mark_eV": -3.3, "upper_mark_eV": -1.0}, "In 5s": {"electrons_per_atom": 1.2, "centre_eV": -6.37, "lower_mark_eV": -11.5, "upper_mark_eV": -3.3}, "In 5p": {"electrons_per_atom": 1.7, "centre_eV": null, "lower_mark_eV": null, "upper_mark_eV": -1.6}, "Te 5s": {"electrons_per_atom": 1.7, "centre_eV": -11.54, "lower_mark_eV": -12.1, "upper_mark_eV": -8.2}, "Te 5p": {"electrons_per_atom": 4.5, "centre_eV": -3.01, "lower_mark_eV": -5.5, "upper_mark_eV": -0.8}}, "shares_within_0.3_eV_of_the_valence_band_top_percent": {"Te 5p": 68, "Cu 3d": 20, "Ag 4d": 6, "In 5p": 2, "Te 5s": 1, "the rest": 3}, "shares_within_0.3_eV_of_the_conduction_band_bottom_percent": {"In 5s": 38, "Te 5p": 30, "Te 5s": 14, "In 5p": 6, "Cu 3d": 3, "Ag 4d": 1, "the rest": 8}, "shares_of_the_highest_filled_state_percent": {"Te 5p": 72, "Cu 3d": 19, "Ag 4d": 6, "the rest": 2}, "shares_of_the_lowest_empty_state_percent": {"In 5s": 39, "Te 5p": 22, "Te 5s": 21, "Cu 3d": 2, "Ag 4d": 1, "the rest": 15}}, "structure": {"cell": {"a": 6.332, "c": 12.583}, "sites": [["Ag", "2a", 0, 0, 0], ["Cu", "2b", 0, 0, 0.5], ["In", "4d", 0, 0.5, 0.25], ["Te", "8i", 0.2365, 0.2365, 0.3855]], "relaxed_in": "r²SCAN+rVV10", "starting_structure": "a calculated one from the Alexandria database"}, "ground_state": {"method": "r²SCAN+rVV10", "program": "our DFT code", "energy_above_hull_meV_per_atom": 4, "magnetic_order": "none"}, "notes_on_the_results": {"notes": ["Part of In 5p lies far down, among the s bands, which pull its lower mark down to −11.6 eV, and can pull its centre too, which comes out at −4.83 eV, so neither is given as a value.", "At the conduction-band bottom the band is so light that few k-points lie near it, so the shares within 0.3 eV of it may be off by 10 points."]}, "run_times": {"this_property": ["Our DFT code, r²SCAN+rVV10 single point with density of states (8 atoms, 5×5×5 k-mesh, 10×10×10 k-mesh for the density of states): 28 s on 16 vCPUs (AMD EPYC)."]}}